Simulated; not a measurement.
{"formula": "CHO", "space_group": "P-1", "property": "relaxed structure and formation energy", "method": {"name": "r²SCAN+rVV10", "program": "dft", "known_error": "On molecular and organic crystals with hydrogen in our tests, none with a Hubbard U, it put 14 formation energies 0.1 eV per atom below their measured enthalpies, and made volumes 5% too small, on average. Its competing phases and elements may have used any of our builds. Put on one zero, their energies agreed within 0.13 meV per atom in nine of ten, but about one magnetic run in fifty ended in another state."}, "notes": ["The hull is built from a list of measured and predicted phases of these elements, in the same method. Most of those were relaxed by a learned potential and then loosely by DFT, which in a few left the potential's cell as it was.", "The formation energy leaves out zero-point energy, which matters with so much hydrogen.", "The cohesive energy is relative to free atoms, and not to free molecules.", "An organic compound can lie far above the hull and still keep, since its bonds change only over high barriers.", "A label such as C1 counts that element's sites, in the structure's order.", "The formation energy is relative to graphite, H₂ molecules and O₂ molecules.", "In a crystal of molecules, the gap in r²SCAN+rVV10 was typically 35 to 45% narrower than by G₀W₀ in our tests."], "values": {"formation_energy_eV_per_atom": -0.771, "energy_above_hull_meV_per_atom": 108, "cohesive_energy_eV_per_atom": 5.07, "band_gap_eV": 3.44, "gap_is_direct": false, "least_direct_gap_eV": 3.53, "density_g_per_cm3": 1.8, "volume_Å3_per_atom": 8.95, "magnetic_order": "none", "dimensions_of_bonding": 0, "is_polar": false, "nearest_neighbours_Å": {"H–O": 0.97, "C–H": 1.08, "C–O": 1.23, "C–C": 1.39}, "neighbours": {"C1 and C3": "3 C at 1.39 to 1.50 Å", "C2 and C5": "2 O at 1.23 to 1.31 Å (123 to 125° apart) and 1 C at 1.49 to 1.50 Å", "C4": "1 H at 1.08 Å and 2 C at 1.39 Å (C–C–C 120°)", "H1": "1 C at 1.08 Å", "H2 and H5": "1 O at 0.98 to 1.00 Å, facing 1 O at 1.64 to 1.72 Å (O–H···O 163 to 173°)", "H3": "1 O at 0.97 Å, facing 1 O at 1.93 Å (O–H···O 146°)", "H4": "1 O at 1.04 Å, facing 1 O at 1.48 Å (O–H···O 177°)", "O1 and O2": "1 C at 1.23 Å", "O3 and O4": "1 H at 1.00 to 1.04 Å and 1 C at 1.30 to 1.31 Å", "O5": "2 H at 0.97 and 0.98 Å (105° apart)"}, "lowest_mixture_of_other_formulas": [{"formula": "H2O", "space_group": "R-3", "share_of_atoms": 0.5, "formation_energy_eV_per_atom": -1.067, "structure_is_from": "the Materials Project"}, {"formula": "CO2", "space_group": "Pa-3", "share_of_atoms": 0.25, "formation_energy_eV_per_atom": -1.384, "structure_is_from": "the Materials Project"}, {"formula": "C", "share_of_atoms": 0.25}], "energy_above_that_mixture_meV_per_atom": 108}, "measured": ["Measured at 160 K: a = 5.465 Å, b = 6.404 Å, c = 9.114 Å, α = 71.94°, β = 88.61° and γ = 72.93° (Dale and Elsegood, Acta Crystallographica E, 2003; COD 2202320). The relaxed volume is 7.2% smaller. In the measured cell, the relaxed fractional coordinates put every atom but H within 0.15 Å of its measured place, and every H within 0.24 Å. A measured place of H is often rough, above all where it was found with X-rays, which hardly see H and put it too near the atom that it is bonded to.", "Measured: volume 9.64 Å³/atom (160 K, diffraction)."], "structure": {"cell": {"a": 5.584, "b": 5.993, "c": 8.981, "alpha": 71.59, "beta": 88.34, "gamma": 70.83}, "sites": [["C", "2i", 0.0213, 0.0621, 0.3378], ["C", "2i", 0.023, 0.1559, 0.1626], ["C", "2i", 0.1149, 0.0959, 0.5888], ["C", "2i", 0.1371, 0.1556, 0.4272], ["C", "2i", 0.2208, 0.2154, 0.6802], ["H", "2i", 0.2417, 0.2791, 0.371], ["H", "2i", 0.2278, 0.1685, -0.0082], ["H", "2i", 0.2937, 0.6143, 0.1407], ["H", "2i", 0.4655, 0.3785, 0.6844], ["H", "2i", 0.4332, 0.58, 0.8332], ["O", "2i", 0.1374, 0.2327, 0.8062], ["O", "2i", 0.1735, 0.7132, 0.9221], ["O", "2i", 0.2489, 0.0999, 0.1094], ["O", "2i", 0.3946, 0.3037, 0.6132], ["O", "2i", 0.4308, 0.5057, 0.2217]], "relaxed_in": "r²SCAN+rVV10", "before_relaxation": {"source": "a measured one from the Crystallography Open Database", "space_group": "P-1", "cell": {"a": 5.465, "b": 6.404, "c": 9.114, "alpha": 71.94, "beta": 88.61, "gamma": 72.93}, "sites": [["C", "2i", 0.0163, 0.0658, 0.3399], ["C", "2i", 0.0177, 0.1566, 0.167], ["C", "2i", 0.1125, 0.0949, 0.5884], ["C", "2i", 0.129, 0.1589, 0.429], ["C", "2i", 0.2206, 0.2071, 0.6822], ["H", "2i", 0.2176, 0.2667, 0.3807], ["H", "2i", 0.2315, 0.1432, 0.0178], ["H", "2i", 0.316, 0.601, 0.148], ["H", "2i", 0.4452, 0.361, 0.6718], ["H", "2i", 0.465, 0.558, 0.827], ["O", "2i", 0.1477, 0.2074, 0.8096], ["O", "2i", 0.1731, 0.715, 0.9142], ["O", "2i", 0.2443, 0.0934, 0.115], ["O", "2i", 0.3879, 0.3057, 0.6127], ["O", "2i", 0.4213, 0.5165, 0.2194]]}}, "notes_on_the_results": {"notes": ["DFT reaches this structure both by itself and after a learned potential has taken the relaxation's first steps. No distortion of lower symmetry was looked for, except any that an order of spins or orbitals brings, so the crystal may be unstable against one.", "Its volume ends 7% smaller and its cell's b ends 6% shorter than in the measured structure from which it began. The calculation leaves out thermal and zero-point expansion.", "The strongest bonds, judged by their lengths, form separate C₁₀H₆O₈ and H₂O groups, and the shortest contact between those is H–O at 1.48 Å. Between atoms other than H it is O–O at 2.52 Å.", "Another structure of this formula, a measured one (COD 7100672) in space group P2_1/c, made of separate C₄H₄O₄ molecules, lies 65 meV per atom above the crystal.", "No moments survive from a start with parallel spins.", "The band gap is indirect, from the zone-boundary point k = (0.5, 0, −0.5) to the zone-boundary point k = (0.5, 0.5, 0). The least direct gap lies at the zone-boundary point k = (0.5, 0.5, 0.5). Here k is in the reciprocal axes of the conventional cell."]}, "run_times": {"relaxation_and_ground_state": ["The learned potential PET-MAD, first guess at the structure, which DFT may not use (30 atoms): 19 s on 4 vCPUs (Intel Xeon).", "r²SCAN+rVV10 single point, 2 runs (30 atoms, spin-polarised): 4 s (40 k-points) and 5 s (36 k-points) on 16 vCPUs (AMD EPYC).", "r²SCAN+rVV10 relaxation, 5 runs (30 atoms): from 9 s (24 k-points, 5 steps) to 32 s (36 k-points, 17 steps) on 16 vCPUs (Intel Xeon), summing to 1.7 min.", "r²SCAN+rVV10 single point with band energies, 2 runs (30 atoms, 40 k-points): 12 s (bands at 102 k-points) and 18 s (bands at 44 k-points) on 16 vCPUs (Intel Xeon).", "Together these used 38 vCPU-minutes."]}}